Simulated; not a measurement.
{"formula": "Pd8Bi2Se", "space_group": "C2/m", "property": "Bader charges", "method": {"name": "r²SCAN, with Bader's analysis of the density", "program": "our DFT code", "known_error": "In our tests on over 100 crystals, our DFT code's and VASP's mean charges of an element differed by 0.01 e in the median, and by about 0.3 e at most, in perchlorates, where our DFT code's match a calculation with all the electrons."}, "notes": ["Sites are numbered by element in the order of the structure's list, and are given only where an element's atoms differ by 0.05 e or more.", "A Bader charge is not an oxidation state: in a salt it's usually smaller, and in an alloy it also counts how the atoms share the space.", "Our own script averages the atoms' charges, and gives any maximum of the density on a bond between two like atoms of a non-metal or metalloid to those atoms.", "Electrons between the atoms, as in an electride, count as an atom's unless the density has a maximum there.", "The values leave out spin–orbit coupling."], "structure": {"cell": {"a": 14.985, "b": 4.501, "c": 5.746, "beta": 101.18}, "sites": [["Pd", "4i", 0.0852, 0, 0.4202], ["Pd", "4i", 0.1546, 0, 0.9114], ["Pd", "4i", 0.333, 0, 0.7966], ["Pd", "4i", 0.4777, 0, 0.2403], ["Bi", "4i", 0.3, 0, 0.3179], ["Se", "2a", 0, 0, 0]], "relaxed_in": "r²SCAN", "starting_structure": "a calculated one from the Alexandria database"}, "values": {"mean_charges_e": {"Pd": -0.14, "Bi": 0.6, "Se": -0.08}, "charges_of_unlike_sites_e": {"Pd1": -0.09, "Pd2": -0.19, "Pd3": -0.22, "Pd4": -0.06}, "mean_basin_volumes_Å3": {"Pd": 16.8, "Bi": 20.0, "Se": 15.7}}, "ground_state": {"method": "r²SCAN", "program": "our DFT code", "energy_above_hull_meV_per_atom": 58, "magnetic_order": "none"}, "run_times": {"this_property": ["Our DFT code, r²SCAN single point with Bader charges (11 atoms, 540 k-points): 28 s on 16 vCPUs (Intel Xeon)."]}}